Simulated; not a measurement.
{"fragment": "AlH3(N(CH3)3)", "formula": "AlC3H12N", "covered_by": "PF3*, 3 in the cell, or 3.2 a nm²", "face": "NiAl(110)", "about": "Part of a network of reactions for the thermal atomic layer deposition of NiAl on itself. The slab was cut from the crystal at rev-vdW-DF2's lattice (a = 2.881 Å), and is 6.2 Å thick, with its lowest 50% of atoms held and Al and Ni outermost. In rev-vdW-DF2 it had the lowest surface energy of 8 endings of 5 low-index faces that aren't polar, each in its smallest cell, at chemical potentials midway between those of the film's equilibria with its two neighbouring solids. In rev-vdW-DF2's tests of this slab with Cl, CO and an adatom, a finer k-mesh than the energies' moved an energy of adsorption by up to 0.02 eV (1.2%), a wider cell (where the site was the same) by 0.01 eV (1.1%), and more held layers by 0.04 eV (2.9%), where the percentages are of those energies' mean size.", "method": "Plane-wave PAW DFT in our DFT code. rev-vdW-DF2 made the structures and vibrations, from starts that learned potentials proposed, and r²SCAN+rVV10, optB88-vdW and RPBE are single points on those structures. optB88-vdW is close kin to rev-vdW-DF2, so their agreement shows little. RPBE has no dispersion, so it binds large fragments too weakly, to the slab and to each other. A star marks what is adsorbed. Energies are electronic, with no zero-point energy unless they say so. PET-MAD ran with D3 dispersion. The slab is Al32Ni32, with its lowest 32 atoms held, in a cell of 0.94 nm² by 27.5 Å, with a dipole correction. Its k-mesh is 2×2 shifted for structures and 3×3 for energies, which are extrapolated from a Gaussian smearing of 0.2 eV. Each energy had a search for lower electronic states. rev-vdW-DF2's also tested for a magnet, and the other methods have spin only where it found one. In a bond or a structure the slab's atoms are marked (s) and the layer's (l), and z is from the slab's highest atom under the layer alone. Atoms count as bonded within 1.22 times the sum of their covalent radii plus 0.1 Å, and hollows of different stacking aren't told apart. Wavenumbers are with the slab held still, so by the reduced mass the stretch of a bond to one of its atoms is too low, by up to about half where that atom is much the lighter. The layer is held still too, so the stretch of a heavy atom's bond to one of its light atoms can be several times too low. The layer's copies are spectators, and whatever the equation names is added to them. Every structure has that same count, which stay whole on the slab but are arranged anew, and its energy is taken against the layer alone, as its own search arranged it, which needn't be the lowest way. What is added can squeeze the spectators into the rest of a small cell, which can cost more than on a wide face at this coverage. Only a metal atom that is added, bare or in a complex, may bond to spectators, and not if one of its ligands is their like. Any other bond to one counts as another species, and so as another step. Whether such a layer would form, or last at a process's temperature, isn't tested here.", "the_layer_alone_in_rev-vdW-DF2": {"copies_by_their_bonds": {"P to 1 Ni": 3}}, "known_errors": ["Against 9 binding energies of H, O and small molecules on Ru, Rh and Ir, derived from measurements, the mean absolute error was 0.33 eV (29% of the mean size) in rev-vdW-DF2, 0.49 (43%) in r²SCAN+rVV10, 0.33 (29%) in optB88-vdW and 0.29 (25%) in RPBE. In rev-vdW-DF2, all of them were too strong. RPBE's error is mostly that of NH₃ and two alkanes, which it binds too weakly or not at all. In rev-vdW-DF2, 7 differences between them of over 0.2 eV (0.61 on average) were 25% off, and 100% had the right sign. So rev-vdW-DF2 missed our pass mark (0.2 eV and 25%, with differences under 50% off and 85% right in sign). Trends between faces are barely tested. No measured case had a halogen, a precursor or a large ligand, or was on Mo or a compound.", "In all 26 whole reactions that were checked against tabulated enthalpies (of metal halides, carbonyls and RuO₄), all four methods put the way from the gaseous precursor to the film too far uphill, by a mean 1.6 to 1.9 eV a molecule (47% to 57% of the mean size). Their spread doesn't show this error, and how it's shared among the steps is unknown.", "That check is of clean faces. Among spectators only two values were checked, water's binding among O on Ru and CO's barrier to burning among O on Rh (with 0.44 of a layer, against the measured 0.5), and the mean absolute error was 0.18 eV (20% of the mean size) in rev-vdW-DF2, 0.33 (37%) in r²SCAN+rVV10, 0.18 (21%) in optB88-vdW and 0.27 (30%) in RPBE. These are too few for a pass.", "A lower arrangement may exist. A fragment that is no step's reactant has seldom had such a start.", "Of 161 random states and tops on covered faces, a search twice as long from another seed found one lower by over 0.1 eV for 29 (18%), by 1.12 eV at most, and only a higher one for 25. It found one for 1 of the 2 that had none.", "In 14 random cases with no spin in the narrower cells, VASP's r²SCAN+rVV10 gave the saddles' heights over their two ends within 0.008 eV of this program's on average (1.0% of their mean size), and 0.04 eV at worst."], "search": "The learned potential PET-MAD relaxed 56 starts, and then 32 changes to the lowest. The starts brought the free molecule down onto the layer or into a hole in it, or took its poses from the clean face, so a lower form may lie behind a barrier. One more lay on top of the layer, with its bonds held until DFT took over. Another learned potential relaxed the lowest again. DFT relaxed 6 of the proposed structures.", "reaction": "AlH3(N(CH3)3)(g) → AlH3(N(CH3)3)*", "its_energy_eV": {"covered": {"rev-vdW-DF2": -2.07, "r²SCAN+rVV10": -2.46, "optB88-vdW": -2.05, "RPBE": -0.7, "range": "1.76 eV, 97% of their mean size (0.41 eV without RPBE)", "signs": "agree"}, "clean": {"rev-vdW-DF2": -1.94, "r²SCAN+rVV10": -2.34, "optB88-vdW": -1.83, "RPBE": -1.05}}, "rise_from_the_clean_face_eV": {"rev-vdW-DF2": -0.13, "r²SCAN+rVV10": -0.12, "optB88-vdW": -0.22, "RPBE": 0.36, "range": "0.58 eV, 280% of their mean size (0.10 eV without RPBE)", "signs": "differ, but only by RPBE's"}, "entrance": "PET-MAD pressed the molecule through the layer onto the slab and lifted it off in several ways, and DFT relaxed only the highest point of the lowest one or two, with the height of its centre held and springs that keep its bonds from stretching far, which can raise it. A point whose layer then moved by over 0.8 Å is passed over, so the easiest way in may be lower. It lay 3.7 Å from the slab, and at -0.47 eV against the free molecule in rev-vdW-DF2. So no clear barrier over the gas was seen, but the potential may hide one further in. The layer moved by up to 0.7 Å in that relaxation, so a point further in may lie higher.", "in_rev-vdW-DF2": {"bonded": "Al to 2 Al and 2 Ni; H to 1 Al; H to 1 Ni (×2)", "bonded_on_the_clean_face": "Al to 2 Al and 2 Ni; H to 1 Ni (×2)", "bonds_to_the_slab_Å": {"Al1–Ni(s)": [2.34, 2.39], "Al1–Al(s)": [2.62, 2.97], "H15–Al(s)": [1.82], "H16–Ni(s)": [1.55], "H17–Ni(s)": [1.59]}, "own_bonds_Å": {"Al1–N6": 2.01, "C2–N6": 1.49, "N6–C7": 1.49, "N6–C11": 1.49, "Al1–H15": 1.7, "Al1–H16": 1.85, "Al1–H17": 1.77}, "bader_charge_e": 0.36, "bader_charges_e": {"Al1": 2.1, "C2": 0.27, "N6": -1.16, "C7": 0.27, "C11": 0.27}, "work_function_eV": {"the_layer_alone": 5.2, "with_it": 3.45}, "wavenumbers_cm-1": "63 78 101 139 156 166 228 261 278 293 303 310 327 380 408 420 542 651 801 861 965 973 1034 1066 1087 1091 1142 1219 1223 1226 1395 1398 1430 1433 1435 1437 1458 1460 1463 1467 1521 1649 2938 2941 2946 3029 3035 3046 3062 3070 3097", "to_the_nearest_spectators_Å": ["H9–F(l) 2.35", "H15–P(l) 2.76", "H17–P(l) 3.07"], "structure_Å": "Al1 0.00 0.00 1.67; C2 -0.51 -0.97 4.33; H3 -0.27 -1.98 3.98; H4 -1.57 -0.75 4.10; H5 -0.35 -0.91 5.42; N6 0.36 0.02 3.64; C7 1.79 -0.28 3.92; H8 1.97 -0.23 5.01; H9 2.04 -1.28 3.56; H10 2.43 0.46 3.42; C11 0.06 1.39 4.15; H12 0.70 2.12 3.65; H13 -0.99 1.64 3.95; H14 0.25 1.42 5.24; H15 -1.39 0.97 1.69; H16 1.21 1.36 1.36; H17 -0.73 -1.61 1.49; Al(s) -1.60 1.04 -0.13; Al(s) 1.86 -1.39 -0.18; Ni(s) 1.08 1.02 -0.14; Ni(s) -0.67 -1.48 -0.09; F(l) 1.42 -3.47 2.98; P(l) -4.12 1.16 2.06; P(l) -2.57 -3.98 2.12"}, "run_times": ["a search for a fragment's layers with the learned potential PET-MAD (96 atoms): 1,125 s on 16 vCPUs (AMD EPYC).", "anneals by molecular dynamics, and relaxations with a learned potential, and not DFT (76 atoms): 105 s on one shared H100.", "relaxations with a learned potential, and not DFT, 2 runs (76 to 93 atoms): 1 s each on one shared H100.", "rev-vdW-DF2 relaxation of a slab in our DFT code, 11 runs (76 to 93 atoms): 41 to 501 s each on 16 vCPUs (AMD EPYC, Intel Xeon).", "rev-vdW-DF2 single point on a slab in our DFT code, with a search for lower electronic states, 5 runs (76 to 93 atoms): 27 to 370 s each on 16 vCPUs (AMD EPYC, Intel Xeon).", "a search for a fragment's poses with the learned potential PET-MAD (81 atoms): 918 s on 16 vCPUs (AMD EPYC).", "a search for a fragment's poses among spectators with the learned potential PET-MAD (93 atoms): 1,016 s on 16 vCPUs (AMD EPYC).", "r²SCAN+rVV10 single point on a slab in our DFT code, with a search for lower electronic states, 3 runs (76 to 93 atoms): 114 to 245 s each on 16 vCPUs (AMD EPYC, Intel Xeon).", "optB88-vdW single point on a slab in our DFT code, with a search for lower electronic states, 3 runs (76 to 93 atoms): 38 to 65 s each on 16 vCPUs (AMD EPYC, Intel Xeon).", "RPBE single point on a slab in our DFT code, with a search for lower electronic states, 3 runs (76 to 93 atoms): 32 to 120 s each on 16 vCPUs (AMD EPYC, Intel Xeon).", "rev-vdW-DF2 force constants of an adsorbate by finite differences in our DFT code, 3 runs (93 atoms): 345 to 1,021 s each on 16 vCPUs (AMD EPYC, Intel Xeon).", "rev-vdW-DF2 relaxation with a molecule's height held in our DFT code, with the learned potential PET-MAD choosing the steps, 2 runs (93 atoms): 124 to 150 s each on 16 vCPUs (AMD EPYC, Intel Xeon)."]}